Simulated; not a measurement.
{"formula": "MnPO4", "space_group": "Pnma", "property": "magnetic ground state among collinear orders", "method": {"name": "r²SCAN+U (U = 1.7 eV on Mn)", "program": "dft", "known_error": "On oxides and halides with a U in our tests, it told rightly whether a magnet has a net moment or is an antiferromagnet in 158 of 184, missed measured ordered moments by 0.3 μB on average, and gave an order to 10 of 11 that really have none. Its competing phases and elements may have used any of our builds. Put on one zero, their energies agreed within 0.13 meV per atom in nine of ten, but about one magnetic run in fifty ended in another state."}, "notes": ["The moments are spins alone, and a site's is that within a sphere whose radius is about 0.4 of its atom's shortest bond.", "A label such as O1 counts that element's sites, in the structure's order.", "A crystal with this formula and space group has been made, but this one began from another, predicted structure, and needn't have the same arrangement of atoms.", "In our tests on oxides, the gap in r²SCAN with a U missed measured ones by 0.5 eV on average, and was about as often too wide as too narrow."], "caution": "Some of these results are doubtful; see the notes after them.", "structure": {"cell": {"a": 8.521, "b": 6.548, "c": 4.743}, "sites": [["Mn", "4a", 0, 0, 0], ["P", "4c", 0.1788, 0.25, 0.4611], ["O", "4c", 0.1244, 0.25, 0.767], ["O", "4c", 0.3635, 0.25, 0.4306], ["O", "8d", 0.1244, 0.0552, 0.3129]], "relaxed_in": "r²SCAN+U (U = 1.7 eV on Mn)", "starting_structure": "a calculated one from the Materials Project"}, "values": {"magnetic_order": "ferromagnetic", "kind_of_order_is_decided_in_this_method": true, "net_moment_μB_per_formula_unit": 4.0, "magnetisation_T": 0.7, "site_moments_μB": {"Mn": 3.31, "O1": 0.05}, "list_of_orders": [{"order": "parallel spins", "energy_meV_per_magnetic_atom": 0}, {"order": "spins opposed in none of the Mn–Mn pairs at 3.27 Å, none at 4.74 Å and half at 4.88 Å", "energy_meV_per_magnetic_atom": 2.2}, {"order": "spins opposed in none of the Mn–Mn pairs at 3.27 Å, none at 4.74 Å and all at 4.88 Å", "energy_meV_per_magnetic_atom": 4.4}, {"order": "spins opposed in half of the Mn–Mn pairs at 3.27 Å, all at 4.74 Å and half at 4.88 Å", "energy_meV_per_magnetic_atom": 7.4}, {"order": "spins opposed in all of the Mn–Mn pairs at 3.27 Å, all at 4.74 Å and half at 4.88 Å", "energy_meV_per_magnetic_atom": 12.3}]}, "ground_state": {"method": "r²SCAN+U", "program": "dft", "energy_above_hull_meV_per_atom": 5}, "notes_on_the_results": {"notes": ["By their coarse meshes of k-points, the list's energies can be several meV off.", "In a separate calculation of its elastic constants at 0 K, a strain lowered the structure's energy, so it came out mechanically unstable. These values are for it undistorted.", "The crystal lies 5 meV per atom above another structure of this formula, one built by analogy with a form of MnAsO₄, in space group P2_1/c.", "This is the lowest state found from 15 collinear starts. The list's distances and energies, per Mn, are from rougher runs with fewer k-points, on the structure relaxed from parallel spins. With the full k-points, and relaxed only where that promised a gain, the best other state of short period (spins opposed in none of the pairs at 3.27 Å, none at 4.74 Å and all at 4.88 Å) lies 4.2 meV per Mn higher. An order that turns over less often, as with two layers up and two down, or unevenly, as with one spin in four, lies closer to parallel spins, at +2.1 meV per Mn with the full k-points, but isn't counted as the best other state. The list leaves out further states, from +9.7 up.", "The electrons with a U may settle in several states, and this is the lowest that a search found in this cell."]}}